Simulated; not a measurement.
{"formula": "Te3Br", "space_group": "P-1", "property": "effective masses", "method": {"name": "r²SCAN+rVV10 without spin–orbit coupling or phonons, as the bare bands' conductivity masses, averaged over each edge's carriers at 300 K", "program": "The DFT code and BoltzTraP2 26.3.1", "known_error": "In our tests against HSE06 with spin–orbit coupling, r²SCAN's mean masses were 8% off for the electrons of 12 semiconductors and 13% off for the holes of nine, which were mostly too light."}, "notes": ["A carrier's mass is the harmonic mean over directions.", "The distance to the next band is the least at one k-point, among the states within 0.1 eV of the edge.", "Spin–orbit coupling on its heavy atoms can change the masses markedly.", "Coordinates of k are in the reciprocal axes of the conventional cell.", "The remaining notes are on the crystal's structure and ground state.", "Without spin–orbit coupling, a narrow gap in r²SCAN+rVV10 of a compound of Sb, Te, Hg or Tl can be too wide as well as too narrow."], "structure": {"cell": {"a": 6.759, "b": 6.854, "c": 6.875, "alpha": 105.78, "beta": 93.8, "gamma": 103.71}, "sites": [["Te", "2i", 0.0315, 0.161, 0.4031], ["Te", "2i", 0.3255, 0.6946, 0.425], ["Te", "2i", 0.3194, 0.4764, 0.7193], ["Br", "2i", 0.3286, 0.1696, 0.9568]], "relaxed_in": "r²SCAN+rVV10", "starting_structure": "a calculated one from the Alexandria database"}, "values": {"electron_mass_mₑ": 0.37, "electron_masses_by_direction_mₑ": {"at 5° from [111]": 0.15, "at 11° from [1−1−1]": 1.2, "along [01−1]": 2.0}, "electron_density_of_states_mass_mₑ": 1.5, "effective_density_of_conduction_states_at_300_K_per_cm3": 4.4e+19, "conduction_bottom_at": "zone-boundary point k = (0.5, 0, 0)", "distance_to_the_next_conduction_band_eV": 0.35, "hole_mass_mₑ": 0.37, "hole_masses_by_direction_mₑ": {"at 11° from a": 0.19, "at 19° from the normal to the ac plane": 0.5, "at 6° from the normal to the ab plane": 1.3}, "hole_density_of_states_mass_mₑ": 0.79, "effective_density_of_valence_states_at_300_K_per_cm3": 1.7e+19, "valence_top_at": "near k = (0.19, 0.31, 0.18)", "distance_to_the_next_valence_band_eV": 0.41}, "ground_state": {"method": "r²SCAN+rVV10", "program": "dft", "energy_above_hull_meV_per_atom": 43, "magnetic_order": "none"}, "run_times": {"this_property": ["r²SCAN+rVV10 single point with band energies, 6 runs (8 atoms, 96 k-points): from 12 s (bands at 91 k-points) to 41 s (bands at 320 k-points) on 16 vCPUs (Intel Xeon), summing to 2.3 min.", "BoltzTraP2, band interpolation and Boltzmann transport (8 atoms, 3 bands, 601 irreducible k-points): 8 s on 4 vCPUs (AMD EPYC).", "Together these used 37 vCPU-minutes."]}}